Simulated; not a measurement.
{"formula": "Y2ScRuGa3Ge2", "space_group": "Amm2", "property": "optical response and colour of a metal", "method": {"name": "r²SCAN", "program": "dft", "known_error": "In our tests on 21 metals, its reflectance near 633 nm missed the measured one by 4 percentage points in the median, but by 19 to 28 in copper, TiN and AuAl₂, and in an earlier test by 38 in VN."}, "notes": ["The spectrum is that of independent particles, without local fields or spin–orbit coupling. The free electrons' damping isn't calculated, but taken as 0.1 eV. The transitions between bands are smeared by 0.1 eV, and their lifetimes, which would smooth peaks and dips, are left out.", "A reflectance is a flat surface's at normal incidence, and the colour is that of its mirror reflection in daylight. They and ε are means over polarisations. The film is free-standing and has that mean ε, and the sunlight is AM1.5G. The sphere is far smaller than the wavelength, and a value for a range is a mean over photon energy. The dip is the lowest clear local minimum from 390 to 750 nm, and its place is only rough.", "The lowest plasmon is taken as the first energy at which ε₁ rises through zero with an ε₂ under 2, or under 5 if that zero is sharp. The strongest peak of energy loss can lie far higher. Over 8 eV ε₁ often grazes zero, so the plasmon can be many eV wide, and another zero could have counted. Its energy hasn't been tested against measurement."], "values": {"unscreened_plasma_energy_of_free_electrons_eV": 2.01, "least_unscreened_plasma_energy_over_polarisations_eV": 1.7, "polarisation_of_plasmon_and_onset": "along a", "lowest_plasmon_eV": 15.24, "interband_onset_eV": null, "reflectance_percent": {"450 nm": 54, "550 nm": 47, "633 nm": 48, "650 nm": 49}, "permittivity_at_633_nm": {"ε1": 11, "ε2": 19}, "dip_in_reflectance": {"wavelength_nm": 580, "reflectance_percent": 46}, "interband_ε2": {"0.5 eV": 16, "0.75 eV": 17, "1 eV": 20, "1.25 eV": 19, "1.5 eV": 21, "2 eV": 18, "3 eV": 23, "5 eV": 10}, "colour_CIELAB": {"L*": 75, "a*": 2, "b*": -6, "C*": 6}, "sunlight_absorbed_by_an_opaque_piece_percent": 50, "daylight_through_a_10_nm_film_percent": 21, "width_of_hyperbolic_range_eV": 0.0, "absorption_of_a_small_sphere_in_water_um2_per_um3": {"400 to 700 nm": 8.8, "700 to 1350 nm": 3.2}, "mean_interband_ε2_from_800_to_2500_nm": 18}, "structure": {"cell": {"a": 4.177, "b": 11.787, "c": 6.924}, "sites": [["Y", "4d", 0, 0.2076, 0], ["Sc", "2a", 0, 0, 0.3853], ["Ru", "2a", 0, 0, 0.7732], ["Ga", "2b", 0.5, 0, 0.0176], ["Ga", "4e", 0.5, 0.1151, 0.6714], ["Ge", "4e", 0.5, 0.1599, 0.2901]], "relaxed_in": "r²SCAN", "starting_structure": "a calculated one from the Open Quantum Materials Database"}, "ground_state": {"method": "r²SCAN", "program": "dft", "energy_above_hull_meV_per_atom": 2, "magnetic_order": "none"}, "notes_on_the_results": {"notes": ["The free electrons' plasma energy is 2.01 eV (2.4 along a, 1.7 along b and 1.9 along c). The plasmon is given for light polarised along a, where the crystal conducts best. That polarisation's ε₁ first rises through zero at 0.49 eV, but with an ε₂ of 18 that is too damped to count as a plasmon. The lowest zero that is sharp, or has little loss, is the plasmon at 15.24 eV.", "Up to 8 eV, the mean ε₂ of the transitions between bands has local peaks of 25 at 1.7 eV and 26 at 2.7 eV. For light polarised along a, the ε₂ of the transitions between bands is already over 1 at 0.3 eV, the lowest energy that is looked at, so no onset is given. A clear window, in which it stays under 1 just above the plasmon, is looked for only where the plasmon lies under 5 eV.", "At 633 nm, depending on the polarisation, it reflects 48% along a, 46% along b and 51% along c, a contrast of 5 points.", "The absorption of a small sphere of it in water has no strong, clear peak between 0.5 and 5 eV, but rises to 51 μm² per μm³ by 5 eV. The sphere's plasmon needs ε₁ near −3.5 and a small ε₂.", "From 2.97 eV to 3.27 eV, ε₁ is negative for one polarisation and positive for another, and that is the widest of several such stretches. But to count as hyperbolic it has to be larger in size than ε₂ in both, and no such range is 0.05 eV wide. Within that stretch it comes nearest at 3.12 eV, where ε is 2.4 + 18i along a, 0.61 + 22i along b and −1.9 + 22i along c."]}, "run_times": {"this_property": ["r²SCAN single point with independent-particle optics (9 atoms, 360 k-points, 180-point k-mesh for the optics, 129 bands, k·p interpolation between the k-points): 81 s on 4 vCPUs (AMD EPYC)."]}}